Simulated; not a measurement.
{"formula": "LiLa2RuO6", "space_group": "P2_1/c", "property": "Mössbauer parameters", "of": {"nucleus": "99Ru"}, "method": {"name": "r²SCAN", "program": "dft", "known_error": "In our tests its isomer shifts missed 11 measured ones by 0.06 mm/s on average, of a range of 1.9."}, "notes": ["The parameters are for atoms at rest. Velocities are for the γ ray of 89.4 keV. The coupling is eQVzz, for the excited level's tabulated quadrupole moment Q of +231 mb (Stone, IAEA, INDC(NDS)-0833, 2021).", "The hyperfine field rests on the calculated magnetic order, leaves out its orbital and dipolar parts, which can be as large, and isn't given as a value. In our tests on two oxides, with parallel spins, it was 0.9 and 2.9 times the measured one.", "The isomer shift is against Ru metal, from the density at the nucleus by a straight line that is fitted to the measured shifts of 11 sites. Four of those are complex ions, which we calculated in salts of our own choice. We haven't compared this nucleus's calculated couplings with measured ones.", "The gradients are those of the magnetic state, whose order, uneven filling of the orbitals or slight distortion can give a site a gradient or an asymmetry that the structure's symmetry forbids.", "The gradient at Ru depends on how its open d shell is filled, which spin–orbit coupling, left out here, can change. In our tests on four salts of Fe with nearly degenerate d orbitals, the splittings were mostly 1.6 to 3 times too large.", "A range runs over a site's atoms, which the magnetic state makes differ.", "The remaining notes are on the crystal's structure and ground state.", "r²SCAN can choose the wrong magnetic order, or give one to a crystal that really has none."], "caution": "The crystal's structure or ground state is in some doubt; see the notes after the results.", "values": {"sites": {"Ru": {"isomer_shift_mm_per_s": 0.09, "quadrupole_coupling_mm_per_s": -0.06, "Vzz_1e21_V_per_m2": -0.78, "asymmetry": {"from": 0.48, "to": 0.56}, "Vzz_axis": "at 44° to its shortest bond (to O)", "contact_hyperfine_field_T": null}}}, "structure": {"cell": {"a": 5.548, "b": 5.648, "c": 9.599, "beta": 125.25}, "sites": [["Li", "2a", 0, 0, 0], ["La", "4e", 0.2404, 0.047, 0.7489], ["Ru", "2d", 0.5, 0, 0.5], ["O", "4e", 0.1769, 0.1981, 0.4589], ["O", "4e", 0.2604, 0.7184, 0.4565], ["O", "4e", 0.338, 0.0195, 0.2582]], "relaxed_in": "r²SCAN", "starting_structure": "a measured one from the Crystallography Open Database"}, "ground_state": {"method": "r²SCAN", "program": "dft", "energy_above_hull_meV_per_atom": 0, "magnetic_order": "antiferromagnetic"}, "notes_on_the_results": {"notes": ["At Ru the calculation gives a contact hyperfine field of size 48.6 T.", "By Löwdin's projections, Ru's d orbitals hold 5.99 electrons, and dxy + dx²−y² − (dxz + dyz)/2 − dz² is −0.01, with z along the axis of Vzz. These counts move charge from anions to cations, so they compare only between sites with like neighbours, and to about 0.03 electron. A positive imbalance makes Vzz more positive, but uneven p orbitals, which aren't counted, often outweigh it.", "The remaining notes are on the crystal's structure and ground state.", "Without a U, the gap in r²SCAN of a compound with moments on an open d shell can be several times too narrow.", "The ground state leaves out spin–orbit coupling, which is strong on Ru, and can change or remove the moments, and with them the order and any gap."]}, "run_times": {"this_property": ["r²SCAN single point with electric field gradients (40 atoms, 96 k-points, spin-polarised): 52 s on 16 vCPUs (AMD EPYC).", "r²SCAN single point (40 atoms, 96 k-points, spin-polarised): 75 s on 16 vCPUs (AMD EPYC).", "Together these used 34 vCPU-minutes."]}}